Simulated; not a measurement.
{"formula": "BaTcO3", "space_group": "P6_3/mmc", "property": "electric field gradients and quadrupole couplings", "method": {"name": "r²SCAN", "program": "dft", "known_error": "In our tests on 74 crystals, none a known magnet or with a U, 83 quadrupole couplings lay typically 10% from the measured ones, but small ones can be far off, and in four salts with nearly degenerate d orbitals Fe's Mössbauer splittings were mostly 1.6 to 3 times too large."}, "notes": ["The gradients are for atoms at rest. Vzz is the tensor's principal value of largest size. A coupling is the size of eQVzz/h, for the isotope's tabulated quadrupole moment Q (Stone, IAEA, INDC(NDS)-0833, 2021). A site's number counts its element's sites in the structure's order.", "The gradients are those of the magnetic state, whose order, uneven filling of the orbitals or slight distortion can give a site a gradient or an asymmetry that the structure's symmetry forbids. Where it makes a site's atoms differ, the largest is given. An NQR line leaves out the hyperfine field of that order, which would split it.", "The remaining notes are on the crystal's structure and ground state.", "r²SCAN can choose the wrong magnetic order, or give one to a crystal that really has none."], "caution": "The crystal's structure or ground state is in some doubt; see the notes after the results.", "structure": {"cell": {"a": 5.773, "c": 14.093}, "sites": [["Ba", "2b", 0, 0, 0.25], ["Ba", "4f", "1/3", "2/3", 0.0921], ["Tc", "2a", 0, 0, 0], ["Tc", "4f", "1/3", "2/3", 0.6583], ["O", "6h", 0.5109, 0.0218, 0.25], ["O", "12k", 0.1654, 0.3308, 0.5807]], "relaxed_in": "r²SCAN", "starting_structure": "a calculated one from the Materials Project"}, "values": {"sites": {"Ba1": {"Vzz_1e21_V_per_m2": 1.13, "asymmetry": 0.0, "isotope": "137Ba", "quadrupole_coupling_size_MHz": 6.42, "highest_NQR_line_MHz": 3.21}, "Ba2": {"Vzz_1e21_V_per_m2": 1.36, "asymmetry": 0.0, "isotope": "137Ba", "quadrupole_coupling_size_MHz": 7.76, "highest_NQR_line_MHz": 3.88}, "Tc1": {"Vzz_1e21_V_per_m2": 1.28, "asymmetry": 0.0, "isotope": "99Tc", "quadrupole_coupling_size_MHz": 4.0, "highest_NQR_line_MHz": 0.667}, "Tc2": {"Vzz_1e21_V_per_m2": -0.36, "asymmetry": 0.0, "isotope": "99Tc", "quadrupole_coupling_size_MHz": 1.13, "highest_NQR_line_MHz": 0.188}, "O1": {"Vzz_1e21_V_per_m2": -5.37, "asymmetry": 0.24, "Vzz_axis": "at right angles to c", "isotope": "17O", "quadrupole_coupling_size_MHz": 3.33, "highest_NQR_line_MHz": 0.986}, "O2": {"Vzz_1e21_V_per_m2": 7.43, "asymmetry": 0.04, "Vzz_axis": "towards a neighbouring Tc", "isotope": "17O", "quadrupole_coupling_size_MHz": 4.6, "highest_NQR_line_MHz": 1.38}}}, "ground_state": {"method": "r²SCAN", "program": "dft", "energy_above_hull_meV_per_atom": 0, "magnetic_order": "antiferromagnetic"}, "notes_on_the_results": {"notes": ["By Löwdin's projections, O1's p orbital along the axis of Vzz holds 1.73 electrons, and the two across it 1.60 each on average; O2's p orbital along the axis of Vzz holds 1.53 electrons, and the two across it 1.72 each on average. These counts move charge from anions to cations, so they compare only between sites with like neighbours, and to about 0.03 electron. In our tests an imbalance of under 0.2 electron followed the gradient poorly.", "The remaining notes are on the crystal's structure and ground state.", "Without a U, the gap in r²SCAN of a compound with moments on an open d shell can be several times too narrow."]}, "run_times": {"this_property": ["r²SCAN single point with electric field gradients (30 atoms, 147 k-points, spin-polarised): 32 s on 16 vCPUs (AMD EPYC).", "r²SCAN single point (30 atoms, 147 k-points, spin-polarised): 36 s on 16 vCPUs (AMD EPYC).", "Together these used 18 vCPU-minutes."]}}